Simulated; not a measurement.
{"film": "amorphous In–Ga–Zn oxide (In:Ga:Zn = 3:1:1)", "defect": "an oxygen vacancy", "method": "Plane-wave PAW DFT in VASP 6.6.1, with the potentials In_d, Ga_d_GW, Zn, O and H, at 450 eV, in a periodic amorphous cell of about 72 metal atoms, made self-consistent at the one k-point (¼, ¼, ¼). Each run begins with a rough one in PBEsol, which in a charged cell gives a BRMIX warning, as it starts from neutral atoms. Every run is a single point at a structure that r²SCAN relaxed in our DFT code, in a cell that a learned potential had quenched. A defect's structure is a minimum from a search about one site. It needn't be the lowest there, nor its charge the stable one. The cell has one defect for about 100 O, and a uniform background cancels any charge. Its O are matched to the perfect film's by the least movement, which also names any vacant site, and a distance from the defect is from the nearest of that site and its H. r²SCAN and LAK are meta-GGAs, and HSE06 is a screened hybrid. A quadrupole coupling, as NMR sees it, is C_Q = eQV_zz/h, where V_zz is the largest principal value in size of the electric field gradient at the nucleus, with the atoms at rest and no spin. η is that tensor's asymmetry, from 0 to 1, and near 1 the sign of C_Q means little. Q is 2.85783 for ²H, −25.58 for ¹⁷O, 772 for ¹¹⁵In, 107 for ⁷¹Ga and 122 for ⁶⁷Zn, in mb (Pyykkö, Mol. Phys. 116, 1328, 2018), the last good to 8%. The cores are frozen, so their polarisation is left out. The atoms described are any H, any hydroxyl's O, the nearest metal to any H on metal and, where electrons are trapped, the nearby metal or pair of metals whose spheres gain most s electrons in r²SCAN. Beside an H, those must also match the metals that hold the electrons in our DFT code. If that leaves no O or no metal, the most changed one is added, which is that within 4 Å whose 1s level the defect moves most, up or down. In, Ga and Zn count as bonded to O within 2.65, 2.35 and 2.5 Å, and to H within 2.45, 2.2 and 2.25, and H to O within 1.3.", "film's_making": "The film is modelled by 8 cubic, periodic and stoichiometric cells of 168 atoms, with no surface and no hydrogen of their own. A learned potential cooled each from a melt, at 10 K/ps from 1,900 to 700 K, at no pressure. r²SCAN relaxed the cells to zero pressure, though a cube keeps a shear stress of about 1 GPa, and aged them: it put a vacancy (neutral, and +2) or a proton at each O, or a hydride beside each metal atom, relaxed, undid that and relaxed again, and kept any form that was over 0.04 eV lower with no O–O or metal–metal bond. A wider search can still find lower ones. A sputtered or ALD film isn't made so, and its structure may differ.", "known_errors": "Against PySCF's r²SCAN with all electrons in 11 small molecules, the gradients at In, Ga and Zn were on average 10 to 12% too small with the usual potentials, and 2 to 4% with semicore ones, which free the next s and p shells. With either they were about 4% too small at O, and 3% too large at H. In four cells of amorphous InGaZnO₄, semicore potentials raised In's by 10%, Ga's by 9% and Zn's by 4%. No value here is corrected for that. In five defects' cells with the usual potentials, a cutoff of 600 eV or four k-points moved an element's in r²SCAN by under 1% on average. No larger cell was tried, and no second code has repeated a film.", "lab_check": "Against seven measured couplings of Zn, Ga and O in crystalline oxides and hydroxides, r²SCAN's median miss was 20%, which misses our bar of 15%, LAK's 20% and HSE06's 18%. r²SCAN's were 20 to 26% too small at three Ga, 43% at the one Zn, and up to 17% too large at three O. With semicore potentials, which we tried afterwards, its median miss was 18%. We found none at In or H, or in a film.", "series": "Quadrupole couplings: oxygen vacancies in amorphous In–Ga–Zn oxide (In:Ga:Zn = 3:1:1)", "cell": {"name": "cell 1, site 124", "atoms_with_no_defect": "In42 Ga14 Zn14 O98", "side_Å": 13.01, "film's_density_g/cm³": 6.27}, "charge": "0", "metals_about_the_vacant_site_in_the_perfect_film": "In3", "atoms_within_4_Å_of_the_defect_or_described_below,_by_their_numbers_in_this_cell,_xyz_in_Å": "the vacant site: 0.00 0.00 0.00; In 25: 1.16 -0.09 -1.29; In 21: -1.60 0.28 -1.08; O 105: 1.18 1.35 1.65; In 7: 1.58 -0.60 2.01; O 78: 2.67 -0.93 0.18; O 70: -0.11 -2.79 -0.85; O 76: -2.82 -1.42 -0.34; Zn 59: -1.64 -2.81 0.27; O 162: 2.64 1.55 -1.16; O 146: -1.45 -1.19 -2.69; O 141: -1.54 2.20 1.92; O 106: 1.57 -1.68 -2.68; In 24: 2.29 2.74 0.61; O 121: 1.22 0.93 -3.32; O 158: -1.87 1.74 -2.67; Ga 45: -0.11 -2.57 -2.75; O 156: 0.19 -0.74 3.68; O 113: -3.47 1.41 -0.41; In 22: -3.21 1.03 1.89; In 31: 0.21 2.54 3.08", "nuclei": [{"nucleus": "¹⁷O of atom 121", "is": "the most changed O within 4 Å", "neighbours_(and_how_many_O_each_metal_has)": "In at 2.12 Å (6 O), In at 2.14 Å (6 O), In at 2.18 Å (5 O), In at 2.28 Å (4 O)", "from_the_defect_Å": 3.66, "in_the_perfect_film": "In at 2.14 Å (6 O), In at 2.18 Å (5 O), In at 2.18 Å (6 O), In at 2.21 Å (5 O)", "moved_from_there_Å": 0.1, "in_the_perfect_film_in_r²SCAN": {"C_Q_MHz": 1.11, "η": 0.45}, "C_Q_MHz": {"r²SCAN": -1.14, "LAK": -1.15, "HSE06": -1.19}, "η": {"r²SCAN": 0.63, "LAK": 0.61, "HSE06": 0.53}}, {"nucleus": "¹¹⁵In of atom 21", "is": "a metal with a share of the trapped electrons", "neighbours": "O at 2.17, 2.19, 2.22 and 2.28 Å; nearest metal In at 2.80 Å", "from_the_defect_Å": 1.95, "in_the_perfect_film": "O at 2.06, 2.14, 2.15, 2.15 and 2.19 Å; nearest metal Zn at 2.98 Å", "moved_from_there_Å": 0.19, "s_electrons_gained_in_r²SCAN": 0.11, "in_the_perfect_film_in_r²SCAN": {"C_Q_MHz": -103, "η": 0.98}, "C_Q_MHz": {"r²SCAN": -122, "LAK": -135, "HSE06": -135}, "η": {"r²SCAN": 0.95, "LAK": 0.83, "HSE06": 0.94}}, {"nucleus": "¹¹⁵In of atom 25", "is": "a metal with a share of the trapped electrons", "neighbours": "O at 2.15, 2.21, 2.27 and 2.28 Å; nearest metal In at 2.80 Å", "from_the_defect_Å": 1.74, "in_the_perfect_film": "O at 2.06, 2.07, 2.18, 2.18 and 2.18 Å; nearest metal In at 3.11 Å", "moved_from_there_Å": 0.35, "s_electrons_gained_in_r²SCAN": 0.1, "in_the_perfect_film_in_r²SCAN": {"C_Q_MHz": -211, "η": 0.62}, "C_Q_MHz": {"r²SCAN": -179, "LAK": -195, "HSE06": -196}, "η": {"r²SCAN": 0.46, "LAK": 0.42, "HSE06": 0.45}}], "other_atoms_within_4_Å": {"columns": "the atom (and its neighbours), its distance from the defect in Å, C_Q in MHz in the perfect film in r²SCAN, the same here in r²SCAN, LAK and HSE06, and η here in r²SCAN", "rows": ["O 105 (In3) 2.44 4.04 5.09 4.67 5.36 0.61", "In 7 (5 O, was 6 O) 2.63 216 309 306 330 0.54", "O 78 (In4) 2.83 2.90 3.58 3.31 3.82 0.17", "O 70 (InGaZn) 2.92 3.02 3.32 3.10 3.52 0.49", "O 76 (InZn3) 3.18 -3.46 -3.41 -3.27 -3.58 0.66", "Zn 59 (4 O) 3.26 21.2 19.9 20.2 20.4 0.19", "O 162 (In4) 3.27 -2.41 -2.31 -2.28 -2.36 0.52", "O 146 (InGaZn2) 3.28 -3.01 -2.91 -2.87 -3.05 0.27", "O 141 (In2Zn) 3.30 -4.99 -5.00 -4.61 -5.34 0.82", "O 106 (In2GaZn) 3.53 2.91 2.79 2.68 2.82 0.41", "In 24 (5 O) 3.62 -322 -267 -263 -285 0.62", "O 158 (In3) 3.70 5.07 4.54 4.07 4.88 0.64", "Ga 45 (5 O) 3.76 16.1 13.0 13.1 13.5 0.23", "O 156 (In4) 3.76 -2.41 -2.51 -2.34 -2.66 0.89", "O 113 (In4) 3.77 -2.73 -3.16 -2.99 -3.33 0.85", "In 22 (5 O, was 6 O) 3.87 -301 -349 -346 -371 0.49", "In 31 (5 O) 3.99 199 214 212 224 0.39"]}, "run_times": ["r²SCAN ground state, with core levels and field gradients, in VASP, 2 runs (167 to 168 atoms): 529 to 586 s each on 16 vCPUs (AMD EPYC, Intel Xeon).", "LAK ground state, with core levels and field gradients, in VASP (167 atoms): 870 s on 16 vCPUs (Intel Xeon).", "HSE06 ground state, with core levels and field gradients, in VASP (167 atoms): 4,319 s on 16 vCPUs (AMD EPYC)."]}